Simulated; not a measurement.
{"formula": "Mn(H2PO4)2·4H2O", "space_group": "P-1", "property": "electronic permittivity and Born charges", "method": {"name": "HSE06 perturbation theory, with the ions held, on the structure from r²SCAN+U+rVV10 (U = 1.7 eV on Mn), in its magnetic order", "program": "dft", "known_error": "In our tests of HSE06 on 15 magnetic insulators, beside four in which it gave no value or didn't finish, the electronic permittivity was typically 6% from the measured one, and no crystal's mean error was much over 10%, except in two compounds of Eu, whose values were 20 and 51% too high, but no tested crystal was molecular or hydrogen-bonded or was made of layers or chains."}, "notes": ["The indices and the reflectance, at normal incidence, hold well below the gap and above the vibrations, and the polarisability is by Clausius and Mossotti's relation. A single permittivity is a mean over directions, and the single index and the reflectance follow from the mean electronic permittivity. The principal indices are listed lowest first, and the birefringence is their spread.", "Tensors have x along a and y in the plane of a and b, and a Born tensor is that of the atom at its site's listed position, with a row for each direction of the field. An element's sites are numbered in the structure's order.", "The structure's stability wasn't tested in HSE06.", "The remaining notes are on the crystal's structure and ground state.", "In our tests on oxides of divalent Mn or Ni, the gap in r²SCAN with a U was mostly too narrow, by up to 1.8 eV.", "r²SCAN+U+rVV10 can choose the wrong magnetic order, or give one to a crystal that really has none."], "values": {"electronic_permittivity": 2.32, "refractive_index": 1.52, "principal_refractive_indices": [1.505, 1.518, 1.544], "birefringence": 0.038, "reflectance_below_the_gap": 0.043, "electronic_polarisability_Å3_per_formula_unit": 17.3, "electronic_permittivity_tensor": [[2.28, 0.01, 0.02], [0.01, 2.35, -0.04], [0.02, -0.04, 2.33]], "born_charges_e": [{"site": "Mn", "mean": 2.39, "tensor": [[2.31, -0.04, 0.06], [0.1, 2.26, -0.07], [-0.07, 0.09, 2.61]]}, {"site": "H1", "mean": 0.84, "tensor": [[0.7, 0.62, 0.1], [0.68, 1.46, 0.1], [0.2, 0.27, 0.35]]}, {"site": "H2", "mean": 0.59, "tensor": [[0.85, -0.33, 0.13], [-0.38, 0.57, -0.09], [0.19, -0.13, 0.36]]}, {"site": "H3", "mean": 0.76, "tensor": [[0.42, -0.16, 0.16], [-0.43, 1.07, -0.71], [0.3, -0.5, 0.8]]}, {"site": "H4", "mean": 0.61, "tensor": [[0.94, 0.17, -0.3], [0.06, 0.34, 0], [-0.37, -0.07, 0.53]]}, {"site": "H5", "mean": 0.69, "tensor": [[0.31, 0.14, 0], [0.22, 1.42, 0.02], [-0.01, -0.1, 0.34]]}, {"site": "H6", "mean": 0.69, "tensor": [[0.36, -0.01, 0.28], [0.01, 0.4, 0.02], [0.08, 0, 1.33]]}, {"site": "H7", "mean": 0.66, "tensor": [[0.35, 0.06, 0.09], [0.02, 0.95, 0.47], [0.04, 0.45, 0.67]]}, {"site": "H8", "mean": 0.56, "tensor": [[0.4, -0.01, 0.09], [-0.02, 0.33, -0.08], [0.18, -0.11, 0.97]]}, {"site": "H9", "mean": 0.59, "tensor": [[0.47, 0.31, -0.09], [0.34, 0.86, -0.21], [-0.11, -0.22, 0.45]]}, {"site": "H10", "mean": 0.46, "tensor": [[0.59, 0.04, -0.05], [0.04, 0.34, -0.02], [-0.02, -0.02, 0.46]]}, {"site": "H11", "mean": 0.85, "tensor": [[0.96, -0.72, 0.42], [-0.62, 1.12, -0.43], [0.27, -0.35, 0.48]]}, {"site": "H12", "mean": 0.54, "tensor": [[0.82, -0.05, -0.2], [-0.07, 0.31, 0.06], [-0.12, 0.06, 0.48]]}, {"site": "P1", "mean": 3.35, "tensor": [[2.98, 0.26, 0.15], [0.2, 3.49, -0.03], [0.12, -0.16, 3.57]]}, {"site": "P2", "mean": 3.27, "tensor": [[3.29, -0.2, -0.12], [-0.09, 3.25, -0.02], [0.06, -0.3, 3.26]]}, {"site": "O1", "mean": -1.52, "tensor": [[-1.28, -0.21, 0.21], [-0.11, -2.04, -0.49], [0.2, -0.51, -1.25]]}, {"site": "O2", "mean": -1.64, "tensor": [[-1.48, -0.59, -0.01], [-0.49, -2.12, 0.56], [-0.06, 0.43, -1.33]]}, {"site": "O3", "mean": -1.58, "tensor": [[-1.14, 0.18, -0.08], [0.15, -1.2, 0.15], [-0.01, 0.13, -2.42]]}, {"site": "O4", "mean": -1.63, "tensor": [[-1.85, 0, -0.54], [-0.12, -1.65, 0.1], [-0.57, 0.11, -1.39]]}, {"site": "O5", "mean": -1.38, "tensor": [[-0.98, -0.13, -0.1], [-0.1, -2.1, 0.23], [-0.2, 0.26, -1.06]]}, {"site": "O6", "mean": -1.61, "tensor": [[-1.05, -0.02, 0.29], [-0.02, -1.69, 0.38], [0.23, 0.39, -2.08]]}, {"site": "O7", "mean": -1.38, "tensor": [[-1.81, 0.1, -0.33], [0.05, -0.87, -0.01], [-0.34, 0.04, -1.46]]}, {"site": "O8", "mean": -1.15, "tensor": [[-1.05, -0.02, -0.1], [0.05, -1.34, -0.04], [-0.2, 0.03, -1.07]]}, {"site": "O9", "mean": -1.28, "tensor": [[-1.14, 0.11, -0.18], [0.1, -1.47, 0.16], [0.04, 0.23, -1.23]]}, {"site": "O10", "mean": -1.06, "tensor": [[-1.1, -0.15, -0.07], [-0.18, -1.09, -0.24], [-0.07, -0.27, -1.01]]}, {"site": "O11", "mean": -1.07, "tensor": [[-1.1, -0.02, 0.03], [-0.01, -1.17, 0.2], [0.04, 0.17, -0.94]]}, {"site": "O12", "mean": -1.56, "tensor": [[-1.8, 0.66, 0.18], [0.64, -1.44, 0.03], [0.19, 0.08, -1.42]]}]}, "structure": {"cell": {"a": 7.584, "b": 7.771, "c": 9.146, "alpha": 67.3, "beta": 85.52, "gamma": 73.4}, "sites": [["Mn", "2i", 0.1455, 0.2277, 0.2985], ["H", "2i", 0.0088, 0.3235, 0.8046], ["H", "2i", 0.1711, 0.6272, 0.5056], ["H", "2i", 0.1806, 0.7327, 0.8765], ["H", "2i", 0.2121, 0.8716, 0.0944], ["H", "2i", 0.3042, 0.0385, 0.0689], ["H", "2i", 0.3252, 0.994, 0.8557], ["H", "2i", 0.3289, 0.4432, 0.388], ["H", "2i", 0.3553, 0.5001, 0.6027], ["H", "2i", 0.3434, 0.8153, 0.4405], ["H", "2i", 0.413, 0.426, 0.2317], ["H", "2i", 0.4846, 0.7398, 0.134], ["H", "2i", 0.4793, 0.945, 0.3805], ["P", "2i", 0.091, 0.1009, 0.6959], ["P", "2i", 0.2454, 0.4313, 0.9161], ["O", "2i", 0.0242, 0.7945, 0.1946], ["O", "2i", 0.0441, 0.9099, 0.747], ["O", "2i", 0.0548, 0.2319, 0.5242], ["O", "2i", 0.0718, 0.4939, 0.8149], ["O", "2i", 0.263, 0.6077, 0.9521], ["O", "2i", 0.2656, 0.2567, 0.0694], ["O", "2i", 0.3007, 0.0618, 0.7385], ["O", "2i", 0.3048, 0.5822, 0.4954], ["O", "2i", 0.3215, 0.9159, 0.0516], ["O", "2i", 0.3462, 0.365, 0.3219], ["O", "2i", 0.3514, 0.9492, 0.4042], ["O", "2i", 0.4146, 0.3842, 0.8112]], "relaxed_in": "r²SCAN+U+rVV10 (U = 1.7 eV on Mn)", "starting_structure": "a calculated one from the Materials Cloud three-dimensional crystals database, as copied in the data set Massive Atomic Diversity"}, "ground_state": {"method": "r²SCAN+U+rVV10", "program": "dft", "energy_above_hull_meV_per_atom": 0, "magnetic_order": "antiferromagnetic"}, "run_times": {"this_property": ["HSE06 single point (54 atoms, 8 k-points, spin-polarised): 3.7 min on 16 vCPUs (Intel Xeon).", "HSE06 DFPT permittivity and Born charges with their ground state (54 atoms, 8 k-points, further k-points of its own for the field's response, spin-polarised): 14 min on 32 vCPUs (Intel Xeon).", "Together these used 8.4 vCPU-hours."]}}